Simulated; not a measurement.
{"formula": "Mg2Ti3O8", "space_group": "P6_3mc", "property": "point defect", "of": {"defect": "interstitial H"}, "method": {"name": "DD-RSH-CAM supercell at one k-point, with the atoms held where r²SCAN left them after a search in PBEsol, and corrected for its size", "program": "Our DFT code for the hybrid's energies, with VASP 6.6.1 for the search and the defect's orbitals, our DFT code for the band gap and the permittivities, and pydefect 0.10.1 for the correction", "known_error": "This sort of defect wasn't checked systematically, but donors' levels deeper than 0.1 eV were 0.4 eV from measured ones on average, and anion vacancies' 0.2 eV. Those checks against measurement, and any on this hybrid's levels in the notes, took its energies from VASP, and weren't repeated with our DFT code's, which are used here."}, "notes": ["Charges from +1 to −1 were calculated, in a supercell of 78 atoms whose images lie 10.2 Å apart. There, at one mean-value k-point, away from Γ, VASP relaxed eleven defect structures with PBEsol, and then, with r²SCAN, the best at each charge that the defect held. A relaxation stops, often at its first step in the second functional, once it is predicted to gain under 4 meV more in the first or 8 meV in the second, and that gain is counted. One that runs out of steps may have up to 50 meV left. The size correction (after Kumagai and Oba) uses a static permittivity of 8 to 83 by axis.", "Only its likeliest places were calculated, so a lower one may have been missed. Only the nearest neighbours are listed, so longer bonds may be left out.", "The remaining notes are on the crystal's structure and ground state.", "In a wide-gap oxide of Ti, V, Nb, Ta, Mo or W, the gap in r²SCAN is typically 0 to 15% below the measured edge of absorption, by our tests."], "caution": "Some of these results are doubtful; see the notes after them.", "structure": {"cell": {"a": 5.915, "c": 9.341}, "sites": [["Mg", "2b", "1/3", "2/3", 0], ["Mg", "2b", "1/3", "2/3", 0.3931], ["Ti", "6c", 0.1628, 0.8372, 0.6726], ["O", "2a", 0, 0, 0.0649], ["O", "2b", "1/3", "2/3", 0.7856], ["O", "6c", 0.1634, 0.8366, 0.2713], ["O", "6c", 0.4811, 0.5189, 0.5503]], "relaxed_in": "r²SCAN", "starting_structure": "a calculated one from the Materials Project"}, "values": {"host_band_gap_eV": 5.76, "stable_charges": [1, 0], "further_charges_may_be_stable": true, "transition_levels": [{"charges": "+1/0", "above_valence_band_eV": 4.83, "below_conduction_band_eV": 0.93}]}, "ground_state": {"method": "r²SCAN", "program": "our DFT code", "energy_above_hull_meV_per_atom": 48, "magnetic_order": "none"}, "notes_on_the_results": {"notes": ["VASP then ran DD-RSH-CAM on three of the defect's structures and on the perfect cell, with the atoms held. Those are the states that were stable in r²SCAN or might become so, and the hybrid hasn't tested any other charge. The valence-band top is the perfect cell's highest level, moved by r²SCAN's step from its k-point to the true top, and the gap of 5.8 eV is DD-RSH-CAM's by our DFT code. DD-RSH-CAM's share of exact exchange falls from 100% at short range to 22% at long range, which is the inverse of the crystal's electronic permittivity, and is half way between at 0.3 Å. Where a band edge is made of d levels whose shell isn't full, DD-RSH-CAM's gap can be far too wide: by 1 to 3 eV in the monoxides from MnO to NiO (Liu et al., 2020, J. Phys.: Condens. Matter 32, 015502). In our tests it is 0.7 eV too wide in TiO₂, whose shell is empty, and in LiCoO₂, whose cobalt has no moment, it is 6.5 eV where HSE06 gives 4.2. Our DFT code then ran each of VASP's DD-RSH-CAM supercells again, with its own PAW files, starting from VASP's spins, and sought no other spin. The hybrid's energies and forces, the potentials for its size corrections and the perfect cell's levels are all our DFT code's. VASP's runs give only the shapes and heights of the defect's orbitals, which decide whether a state counts, and the atoms' shares of the spin.", "As the Fermi level rises through the gap, the defect's charge goes from +1 to 0. (+1/0) lies 4.83 eV above the valence-band top and 0.93 eV below the conduction-band bottom. No negative state was found to be stable in the gap (but no starting structure put a second electron into the first one's distortion).", "Counting from the valence-band top, the study from r²SCAN's energies, in HSE06's gap of 4.4 eV, has (+1/0) at 3.71 eV. That puts (+1/0) 0.68 eV below HSE06's conduction-band bottom. That study's energy at a charge of 0 isn't plain r²SCAN's, whose self-interaction tends to spread a carrier. The trapped electron's energy is taken from its orbital, as calculated in the same structure without that carrier. That study's figures are by VASP.", "At a charge of +1, it has 1 O at 1.00 Å. At a charge of 0, with one unpaired electron and 72% of the atoms' spin on one Ti, it has 1 O at 0.98 Å.", "At a charge of 0, DD-RSH-CAM leaves a force of 1.4 eV/Å, net of any in the perfect cell, on an atom, so that state might gain up to some tenths of an eV by relaxing. With self-interaction taken out, the study in r²SCAN traps an electron 0.68 eV from the conduction-band bottom, at a charge of 0. Methods can differ by half an eV or more on such a carrier, even on one structure.", "The remaining notes are on the crystal's structure and ground state.", "Learned potentials relaxed some other structures of this formula and put them higher, and DFT didn't calculate them, so one may still be lower."]}, "run_times": {"this_property": ["Our DFT code, r²SCAN DFPT permittivity and Born charges with their ground state (26 atoms, 48 k-points, further k-points of its own for the field's response): 22 s on 16 vCPUs (AMD EPYC).", "Our DFT code, RPA@r²SCAN dielectric matrix at one q-point with its ground state (26 atoms, 4 k-points, 1,181 empty bands, 150 eV screening cutoff): 29 s on 16 vCPUs (AMD EPYC).", "Our DFT code, DD-RSH-CAM single point (26 atoms, 32 k-points): 68 s on 16 vCPUs (Intel Xeon 6975P-C).", "Our DFT code, DD-RSH-CAM's screened stand-in single point with band energies (26 atoms, 32 k-points, bands at 1 k-point): 94 s on 16 vCPUs (Intel Xeon).", "Our DFT code, r²SCAN single point (26 atoms, 48 k-points): 7 s on 4 vCPUs (Intel Xeon 6975P-C).", "Our DFT code, HSE06 single point with band energies (26 atoms, 32 k-points, bands at 1 k-point): 62 s on 16 vCPUs (AMD EPYC).", "Our DFT code, r²SCAN single point with band energies (26 atoms, 75 k-points, bands at 4 k-points): 15 s on 4 vCPUs (Intel Xeon 6975P-C).", "Our DFT code, r²SCAN DFPT Γ-point phonons, permittivity and Born charges with their ground state (26 atoms, 48 k-points, further k-points of its own for the field's response): 72 s on 16 vCPUs (AMD EPYC).", "pydefect, finite-size charge corrections, 22 runs: 2 to 6 s each on 4 vCPUs, summing to 51 s.", "Our DFT code, DD-RSH-CAM single point of a supercell, 4 runs (1 k-point): from 6.5 min (79 atoms) to 13 min (78 atoms) on 4 vCPUs (Intel Xeon), summing to 40 min.", "Its runs, timed or not, include those on the perfect crystal, and the semilocal search for the defect's structures."]}}